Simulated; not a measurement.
{"formula": "CaVAs2O7", "space_group": "P2_1/c", "property": "band gap", "method": {"name": "HSE06, without phonons or spin–orbit coupling", "program": "dft", "known_error": "In our tests on seven magnetic oxides of Ti or V, HSE06's gap was 0.9 to 2.2 eV wider than the measured one."}, "notes": ["HSE06's band edges were sought on its k-mesh, at points where the ground state's bands lie at or near their edges, and where its own levels pointed to a narrower gap. So a place that symmetry doesn't fix is usually taken from those bands, and is only rough.", "Excitations within a partly filled d shell can absorb light far below this gap.", "Coordinates of k are in the reciprocal axes of the conventional cell.", "The remaining notes are on the crystal's structure and ground state.", "r²SCAN+U can choose the wrong magnetic order, or give one to a crystal that really has none.", "A U can give moments to a compound with one d electron that really has none, as it does the metal SrVO₃, and VO₂, whose ions really pair."], "caution": "The crystal's structure or ground state is in some doubt; see the notes after the results.", "values": {"band_gap_eV": 3.74, "gap_type": "indirect", "valence_top_at": "zone-boundary point k = (0.5, 0, 0)", "conduction_bottom_at": "zone-boundary point k = (0, 0, 0.5)", "least_direct_gap_eV": 3.79, "least_direct_gap_at": "near k = (0.33, 0, −0.5)", "sizes_of_the_largest_moments_within_atomic_spheres_μB": {"V": 0.71}}, "structure": {"cell": {"a": 8.083, "b": 8.401, "c": 10.384, "beta": 119.64}, "sites": [["Ca", "4e", 0.2408, 0.0678, 0.1039], ["V", "4e", 0.2966, 0.0608, 0.7114], ["As", "4e", 0.0348, 0.7491, 0.7414], ["As", "4e", 0.4335, 0.6959, 0.0352], ["O", "4e", 0.0455, 0.6099, 0.6307], ["O", "4e", 0.1088, 0.5714, 0.2178], ["O", "4e", 0.1829, 0.2559, 0.7731], ["O", "4e", 0.172, 0.7123, 0.9299], ["O", "4e", 0.2576, 0.1616, 0.5657], ["O", "4e", 0.4497, 0.6089, 0.1944], ["O", "4e", 0.4727, 0.6066, 0.6083]], "relaxed_in": "r²SCAN+U (U = 1 eV on V)", "starting_structure": "a calculated one from the Materials Project"}, "ground_state": {"method": "r²SCAN+U", "program": "dft", "energy_above_hull_meV_per_atom": 59, "band_gap_eV": 2.19, "magnetic_order": "antiferromagnetic", "kind_of_order_is_decided_in_this_method": false}, "notes_on_the_results": {"notes": ["The remaining notes are on the crystal's structure and ground state.", "The magnetic order is undecided, since the lowest states are too close to rank with confidence.", "The gap depends on the order: in r²SCAN+U and on the same k-points, another state, with a net moment of 1.0 μB per formula unit, has a gap that is 0.06 eV narrower."]}, "run_times": {"this_property": ["HSE06 single point with band energies (44 atoms, 18 k-points, bands at 7 k-points, spin-polarised): 2.9 min on 32 vCPUs (Intel Xeon)."]}}